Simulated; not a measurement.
{"step": "Ru(cymene)(chd)* + O* → Ru(cyclo[C(C(CH3)2)CHCHC(CH3)CHCH])(chd)* + OH*", "abbreviations": {"cymene": "p-cymene, C10H14", "chd": "1,3-cyclohexadiene, C6H8"}, "face": "Ru(10-11)", "about": "Part of a network of reactions for the thermal atomic layer deposition of Ru on itself. The slab was cut from the crystal at rev-vdW-DF2's lattice (a = 2.711, c = 4.276 Å), and is 6.5 Å thick, with its lowest 50% of atoms held. In rev-vdW-DF2 its surface energy is 10% above that of the lowest face that was tried, (0001). In rev-vdW-DF2's tests of this slab with Cl, CO and an adatom, a finer k-mesh than the energies' moved an energy of adsorption by up to 0.02 eV (1.0%), a wider cell (where the site was the same) by 0.008 eV (0.4%), and more held layers by 0.09 eV (4.8%), where the percentages are of those energies' mean size.", "method": "Plane-wave PAW DFT in our DFT code. rev-vdW-DF2 made the structures and vibrations, from starts that learned potentials proposed, and r²SCAN+rVV10, optB88-vdW and RPBE are single points on those structures. optB88-vdW is close kin to rev-vdW-DF2, so their agreement shows little, and RPBE has no dispersion, so it binds large fragments too weakly. A star marks what is adsorbed. Each fragment is alone in its cell on a clean face, where a film that grows is crowded and rough. Energies are electronic, with no zero-point energy unless they say so. The slab is Ru96, with its lowest 48 atoms held, in a cell of 1.59 nm² by 27.5 Å, with a dipole correction. Its k-mesh is 2×2 shifted for structures and 2×2 shifted for energies, which are extrapolated from a Gaussian smearing of 0.2 eV. Each energy had a search for lower electronic states. rev-vdW-DF2's also tested for a magnet, and the other methods have spin only where it found one. Wavenumbers are with the slab held still, so by the reduced mass the stretch of a bond to one of its atoms is too low, by up to about half where that atom is much the lighter. Reactants and products are each at their lowest found, and apart, from runs that aren't among those timed here. For a metal complex that any cycle doses, a whole silane, H2, O2, O3 and N2O, that is only among the forms in which it lands from the gas. Atoms count as bonded within 1.22 times the sum of their covalent radii plus 0.1 Å, and hollows of different stacking aren't told apart.", "search": "The learned potential PET-MAD began 18 scans and 40 guesses with the bonds half made, and refined the lowest, which it also tried at 24 other places. Another learned potential climbed from 32 copies of the lowest tops. DFT tried 4 of the lowest paths, and a lower one may exist. Moves between sites and conformers are taken to be faster than the step. One calculator jumped between all these structures, which is the likely cause of any warning on its trajectory's energy.", "known_errors": ["Against 15 barriers of small molecules on Ru, Rh, Ir and NiAl, derived from measurements (three are those of functionals that match molecular beams, one of them RPBE), the mean absolute error was 0.41 eV (46% of the mean size) in rev-vdW-DF2, 0.50 (55%) in r²SCAN+rVV10, 0.35 (39%) in optB88-vdW and 0.16 (18%) in RPBE. On average rev-vdW-DF2 put the 7 from the gas 0.56 eV (77%) too low, the 5 splittings on the surface 0.29 eV (31%) too low and the 3 recombinations 0.28 eV (22%) too high. In rev-vdW-DF2, 29 differences between them of over 0.2 eV (0.87 on average) were 58% off, and 86% had the right sign. So rev-vdW-DF2 missed our pass mark (0.2 eV and 25%, with differences under 50% off and 85% right in sign). RPBE met it. Trends between faces are barely tested. No measured case had a halogen, a precursor or a large ligand, or was on Mo or a silicide.", "In all 26 whole reactions that were checked against tabulated enthalpies (of metal halides, carbonyls and RuO₄), all four methods put the way from the gaseous precursor to the film too far uphill, by a mean 1.6 to 1.9 eV a molecule (47% to 57% of the mean size). Their spread doesn't show this error, and how it's shared among the steps is unknown.", "A random 162 steps were searched again on PET-MAD alone, about three times as hard and from another seed. In rev-vdW-DF2 its top was over 0.1 eV lower (about 14% of a typical barrier) in 24, and that much higher in 11. Only 10 of the lower ones were converged saddles that lead to the products, and those were at most 0.5 eV lower.", "As a test of the program alone, VASP made r²SCAN+rVV10 single points on the same structures for 1099 steps of smaller fragments without spin. Its barriers differed from our DFT code's by a mean 0.004 eV (0.6% of their mean size), and by at most 0.03."], "outcome": "The top is a saddle that was converged on DFT's forces, with a negative curvature along its mode. DFT relaxations from its two sides gave the structures before and after it. Those could stop at 0.05 eV/Å, so either may be a shelf and no true minimum.", "top_above_the_reactants_eV": {"rev-vdW-DF2": 1.4, "r²SCAN+rVV10": 1.41, "optB88-vdW": 1.44, "RPBE": 1.54, "range": "0.14 eV, 10% of their mean size (0.04 eV without RPBE)"}, "reaction_energy_eV": {"rev-vdW-DF2": -3.0, "r²SCAN+rVV10": -3.34, "optB88-vdW": -2.86, "RPBE": -1.71, "range": "1.63 eV, 60% of their mean size (0.48 eV without RPBE)", "signs": "agree"}, "rates": {"about": "By transition-state theory, at kT/h over the highest in free energy of the top and the two sides, with no tunnelling, diffusion or count of equivalent paths. Where two fragments meet, a constant is per site, and is to be multiplied by both coverages. The adsorbate's atoms vibrate harmonically on a rigid slab, with imaginary modes and those under 50 cm⁻¹ raised to that, which understates the entropy of what is loosely bound.", "°C": [200, 300, 400], "forward": {"rev-vdW-DF2_zero_point_change_to_the_top_eV": -0.1, "rev-vdW-DF2_prefactor_over_the_top_at_300_°C_per_s": "2.9e+12", "log10_rate_constant_per_s": {"rev-vdW-DF2": [-1.4, 1.1, 2.8], "r²SCAN+rVV10": [-1.5, 1.0, 2.7], "optB88-vdW": [-1.8, 0.7, 2.5], "RPBE": [-2.9, -0.2, 1.7], "range": [1.5, 1.3, 1.1], "range_without_RPBE": [0.4, 0.4, 0.3]}}, "backward": {"rev-vdW-DF2_zero_point_change_to_the_top_eV": -0.03, "rev-vdW-DF2_prefactor_over_the_top_at_300_°C_per_s": "3.5e+13", "log10_rate_constant_per_s": {"rev-vdW-DF2": [-33.0, -24.9, -19.2], "r²SCAN+rVV10": [-36.7, -27.9, -21.8], "optB88-vdW": [-32.0, -24.0, -18.4], "RPBE": [-20.8, -14.8, -10.6], "range": [15.9, 13.1, 11.2], "range_without_RPBE": [4.7, 3.9, 3.4]}}}, "in_rev-vdW-DF2": {"apart": {"Ru(cymene)(chd)*": "C to 1 Ru (×4); H to 1 Ru", "O*": "O to 3 Ru", "Ru(cyclo[C(C(CH3)2)CHCHC(CH3)CHCH])(chd)*": "Ru to 5 Ru; C to 1 Ru (×8)", "OH*": "O to 3 Ru"}, "along_the_path": {"before": {"eV_against_the_top_on_the_structures_mesh": -0.75, "parting_C12–H13_Å": 1.13, "forming_H13–O40_Å": 2.56, "bonded": "C to 1 Ru (×5); O to 2 Ru"}, "top": {"eV_against_the_top_on_the_structures_mesh": 0.0, "parting_C12–H13_Å": 1.43, "forming_H13–O40_Å": 1.29, "bonded": "C to 1 Ru (×6); O to 2 Ru"}, "after": {"eV_against_the_top_on_the_structures_mesh": -0.48, "parting_C12–H13_Å": 2.25, "forming_H13–O40_Å": 0.98, "bonded": "C to 1 Ru (×6); O to 2 Ru"}}, "at_the_top": {"bonds_to_the_slab_Å": {"C7–Ru(s)": [2.24], "C9–Ru(s)": [2.23], "C11–Ru(s)": [2.2], "C12–Ru(s)": [2.42], "C22–Ru(s)": [2.4], "C24–Ru(s)": [2.31], "O40–Ru(s)": [1.95, 2.01]}, "own_bonds_Å": {"Ru1–C6": 2.09, "C2–C6": 1.5, "Ru1–C7": 2.36, "C6–C7": 1.47, "Ru1–C9": 2.33, "C7–C9": 1.48, "Ru1–C11": 2.32, "C9–C11": 1.48, "C11–C12": 1.48, "C12–C14": 1.54, "C12–C18": 1.53, "Ru1–C22": 2.32, "C11–C22": 1.48, "Ru1–C24": 2.32, "C6–C24": 1.46, "C22–C24": 1.47, "Ru1–C26": 2.11, "Ru1–C28": 2.12, "C26–C28": 1.43, "Ru1–C30": 2.15, "C28–C30": 1.44, "C30–C32": 1.52, "C32–C35": 1.54, "Ru1–C38": 2.15, "C26–C38": 1.43, "C35–C38": 1.52}, "bader_charge_e": -0.86, "bader_charges_e": {"Ru1": 0.67, "C2": 0.0, "C6": -0.07, "C7": -0.16, "C9": -0.19, "C11": -0.17, "C12": -0.14, "C14": 0.02, "C18": 0.01, "C22": -0.19, "C24": -0.17, "C26": -0.1, "C28": -0.1, "C30": -0.11, "C32": 0.05, "C35": 0.05, "C38": -0.1, "O40": -0.92}, "work_function_eV": {"clean": 5.2, "with_it": 3.94}, "d_band_centre_of_the_bonded_atoms_when_clean_eV": -1.38, "largest_move_of_a_slab_atom_Å": 0.2, "wavenumbers_cm-1": "1487i 36 47 59 69 81 88 103 139 147 152 168 174 199 203 219 245 249 273 286 302 310 332 361 370 381 389 396 402 415 445 457 486 505 516 548 557 569 576 615 648 725 777 799 816 818 830 836 853 854 868 876 895 914 919 929 949 978 982 983 993 1006 1009 1020 1026 1051 1082 1093 1115 1122 1142 1147 1156 1162 1213 1216 1240 1243 1252 1256 1296 1309 1320 1340 1348 1356 1373 1380 1382 1394 1406 1410 1412 1413 1432 1434 1440 1451 1454 2698 2898 2899 2912 2935 2951 2959 2961 2977 2981 2997 3009 3018 3028 3030 3031 3034 3063 3076 3076 3108", "structure_Å": "Ru1 0.00 0.00 3.96; C2 0.20 2.90 2.76; H3 0.31 3.53 1.84; H4 1.06 3.16 3.41; H5 -0.73 3.22 3.25; C6 0.18 1.44 2.46; C7 1.42 0.69 2.20; H8 2.34 1.16 2.56; C9 1.37 -0.78 2.24; H10 2.26 -1.31 2.57; C11 0.09 -1.52 2.21; C12 0.01 -2.97 2.51; H13 -0.26 -3.99 1.55; C14 -1.22 -3.34 3.36; H15 -1.21 -4.42 3.57; H16 -1.19 -2.79 4.31; H17 -2.17 -3.13 2.85; C18 1.28 -3.57 3.09; H19 1.15 -4.66 3.20; H20 1.50 -3.15 4.09; H21 2.16 -3.42 2.44; C22 -1.12 -0.69 2.05; H23 -2.10 -1.15 2.23; C24 -1.07 0.78 2.05; H25 -2.01 1.31 2.28; C26 -0.70 1.15 5.59; H27 -1.14 2.14 5.43; C28 0.71 0.97 5.71; H29 1.40 1.82 5.64; C30 1.15 -0.40 5.73; H31 2.23 -0.57 5.61; C32 0.41 -1.44 6.55; H33 0.64 -2.44 6.15; H34 0.79 -1.43 7.58; C35 -1.11 -1.18 6.52; H36 -1.48 -0.89 7.52; H37 -1.66 -2.10 6.26; C38 -1.46 -0.07 5.54; H39 -2.51 0.01 5.26; O40 -0.72 -5.17 1.33; Ru(s) 1.65 -0.12 0.13; Ru(s) -0.16 -2.33 0.18; Ru(s) -1.05 0.21 -0.18; Ru(s) 0.11 -6.07 -0.19; Ru(s) -2.06 -4.37 0.06"}}, "notes": ["Ru(cymene)(chd)* is taken as it lands from the gas, with no full bond from its Ru to the slab. A form with one may be much lower, and may be the one in which it lands on another face.", "Whatever has over nine atoms other than H is in a wider cell than the rest. Each energy is taken against its own cell's clean slab."], "doubts": ["Some of these results are doubtful; see the notes after them."], "notes_on_the_results": {"doubts": ["Ru(cyclo[C(C(CH3)2)CHCHC(CH3)CHCH])(chd)* has a ring that lies on the slab, and holds its Ru by only one carbon, so it's well on the way to splitting."]}, "run_times": ["a search for a fragment's poses with the learned potential PET-MAD (135 atoms): 1,591 s on 16 vCPUs (AMD EPYC).", "a search for a step's saddles with the learned potential PET-MAD (136 atoms): 3,425 s on 16 vCPUs (Intel Xeon).", "rev-vdW-DF2 search for a saddle and its ends in our DFT code, with the learned potential PET-MAD choosing the steps, 2 runs (136 atoms): 1,959 to 5,074 s each on 16 vCPUs (AMD EPYC, Intel Xeon).", "rev-vdW-DF2 relaxation of a slab in our DFT code (96 atoms): 107 s on 16 vCPUs (Intel Xeon).", "rev-vdW-DF2 single point on a slab in our DFT code, with a search for lower electronic states, 3 runs (96 to 136 atoms): 41 to 1,105 s each on 16 vCPUs (AMD EPYC, Intel Xeon).", "r²SCAN+rVV10 single point on a slab in our DFT code, with a search for lower electronic states, 2 runs (96 to 136 atoms): 284 to 504 s each on 16 vCPUs (AMD EPYC, Intel Xeon).", "optB88-vdW single point on a slab in our DFT code, with a search for lower electronic states, 2 runs (96 to 136 atoms): 58 to 200 s each on 16 vCPUs (AMD EPYC, Intel Xeon).", "RPBE single point on a slab in our DFT code, with a search for lower electronic states, 2 runs (96 to 136 atoms): 48 to 68 s each on 16 vCPUs (AMD EPYC, Intel Xeon).", "searches for saddles and their ends with a learned potential, and not DFT (136 atoms): 19 s on one shared H100.", "rev-vdW-DF2 force constants of an adsorbate by finite differences in our DFT code, 7 runs (136 atoms): 1,555 to 5,406 s each on 16 vCPUs (AMD EPYC, Intel Xeon)."]}